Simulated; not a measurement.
{"material": "amorphous Hf₆₇Zr₂₀Si₁₃ oxide", "family": "amorphous high-κ oxides", "design": {"base": "Hf", "second": "Zr", "second_percent": 20, "third": "Si", "third_percent": 13, "fourth": null, "fourth_percent": 0, "nitrogen": 0}, "nominal_atomic_percent": {"Hf": 22.33, "O": 66.67, "Si": 4.33, "Zr": 6.67}, "method": "The learned potential PET-MAD-S 1.6 cooled 6 melts of about 100 atoms (starting temperature 4000 to 4500 K) at 88 to 99 K/ps, with its pressure corrected to DFT's, to 45% of their starting temperature, and then to 300 K in a few ps. r²SCAN+rVV10 then relaxed each glass's atoms and volume at 0 K. Springs kept the hot anions from pairing. So fast a quench leaves more disorder than a real glass has, and the composition may really crystallise or unmix. VASP then calculated the cells in r²SCAN+rVV10 at one k-point, without spin. A cell counts as relaxed if no force is over 0.15 eV/Å. A learned potential proposes how the ions follow a strain or a field, and directions in which it slides are pinned. That can leave one cell's modulus a fifth too high. The moduli are Voigt's averages, an upper bound. Neighbours are counted within 1.32 times the cation's usual distance to its three nearest anions, and their means are over the cations. The mean bond length averages each kind of bond's median. The formation energy is from the elements' crystals and molecules, whose runs had their own cutoff and k-meshes, with no correction. The electrons' responses are plain r²SCAN's. The spectrum is of independent electrons on a finer mesh, with the empty bands raised by HSE06's shift. Tauc's line is fitted where α is 30,000 to 200,000 per cm, and no gap is given where it ends well below the cells' lowest transitions. The index is at 633 nm, from ε∞ in a finite field, with that spectrum's dispersion.", "check_against_measurements": {"summary": "Against measurements on dense films and bulk glasses of oxides and oxynitrides, this method's mean error, and its root-mean-square error in a change, were: density 1% low and 5% (45 cases); Young's modulus 18% low and 21% (29 cases); index 1% high and 3% (34 cases); dielectric constant κ 3% low and 37% (76 cases); Tauc gap 13% low and 23% (31 cases, and 1 with no value). Over amorphous materials of all sorts, they were 1% high and 2% for 50 bond lengths, and 1% high and 13% for 53 coordination numbers. No formation energy or thermal conductivity was compared.", "properties": {"density": {"bar": "met", "least_change_taken_as_resolved": "12%"}, "Young's modulus": {"bar": "missed, with an error in a change of 21% (23% among films), against a bar of 11% and 64% for predicting no change", "least_change_taken_as_resolved": "26%"}, "refractive index": {"bar": "missed, with an error in a change of 4.1% among films, against a bar of 3.5% and 19% for predicting no change", "least_change_taken_as_resolved": "7%"}, "dielectric constant κ": {"bar": "missed, with an error in a change of 37% (45% among films), against a bar of 15% and 90% for predicting no change", "least_change_taken_as_resolved": "57%"}, "Tauc gap": {"bar": "missed, with an error in a change of 23%, against a bar of 9% and 39% for predicting no change", "least_change_taken_as_resolved": "26%"}, "mean bond length": {"bar": "missed, with an error in a change of 2.7% among films, against a bar of 2% and 22% for predicting no change", "least_change_taken_as_resolved": "4%"}, "mean coordination number": {"bar": "missed, with an error in a change of 13% (15% among films), against a bar of 10% and 69% for predicting no change", "least_change_taken_as_resolved": "17%"}}}, "density_g_per_cm3": {"mean": 7.75, "standard_error": 0.068, "cells": 6}, "youngs_modulus_gpa": {"mean": 141.899, "standard_error": 5.05, "cells": 6}, "refractive_index": {"mean": 2.043, "standard_error": 0.015, "cells": 4}, "static_dielectric_constant": {"mean": 17.079, "standard_error": 0.872, "cells": 4}, "tauc_gap_ev": {"mean": 5.405, "standard_error": 0.056, "cells": 4}, "mean_coordination": {"mean": 6.14, "standard_error": 0.079, "cells": 6}, "mean_bond_length_angstrom": {"mean": 2.077, "standard_error": 0.004, "cells": 6}, "formation_energy_ev_per_atom": {"mean": -3.6, "standard_error": 0.007, "cells": 6}, "reuss_lower_bound_on_youngs_modulus_gpa": 116.382, "neighbours": {"Hf": {"O": {"number": 6.425, "median_distance_angstrom": 2.111}}, "O": {"Hf": {"number": 2.152, "median_distance_angstrom": 2.111}, "Si": {"number": 0.265, "median_distance_angstrom": 1.637}, "Zr": {"number": 0.652, "median_distance_angstrom": 2.144}}, "Si": {"O": {"number": 4.077, "median_distance_angstrom": 1.637}}, "Zr": {"O": {"number": 6.525, "median_distance_angstrom": 2.144}}}, "spectrum": {"note": "Near and below the gap it includes the defect states that so fast a quench leaves.", "photon_energy_ev": [4.4, 4.9, 5.4, 5.9, 6.4, 6.9, 7.4, 7.9, 8.4], "epsilon_2": [0.0, 0.0, 0.032, 0.326, 1.151, 2.423, 3.662, 4.568, 5.084]}, "notes_on_the_results": {"remarks": ["HSE06's highest filled and lowest empty levels at Γ, which may be a defect's, lie 5.18, 5.38, 5.23, 5.26 eV apart in the cells. It puts the six levels on each side of the gap 1.14 eV further apart, on average, than r²SCAN does.", "Tauc's line is fitted to the cells' mean r²SCAN spectrum of independent electrons, raised by that much, where α is 30,000 to 200,000 cm⁻¹. α first reaches 10,000 cm⁻¹ at 5.60 eV and 100,000 cm⁻¹ at 6.25 eV.", "The cells' own indices are 2.071, 2.002, 2.058, 2.040, and those cells' mean density is 7.749 g/cm³."]}, "run_times": ["melt and quench on the learned potential PET-MAD-S 1.6 (with VASP's single points, to correct its pressure), 6 runs (99 to 102 atoms): 6,994 to 7,560 s each on 4 vCPUs (AMD EPYC).", "r²SCAN+rVV10 relaxation in VASP, 6 runs (99 to 102 atoms): 458 to 1,005 s each on 16 vCPUs (AMD EPYC).", "r²SCAN response to a field in VASP, 4 runs (99 to 102 atoms): 974 to 2,151 s each on 16 vCPUs (AMD EPYC, Intel Xeon).", "r²SCAN+rVV10 force constants in VASP, 4 runs (99 to 102 atoms): 463 to 751 s each on 16 vCPUs (AMD EPYC, Intel Xeon).", "r²SCAN+rVV10 elastic constants in VASP, 6 runs (99 to 102 atoms): 769 to 1,354 s each on 16 vCPUs (AMD EPYC, Intel Xeon).", "HSE06 levels in VASP, 4 runs (99 to 102 atoms): 252 to 366 s each on 16 vCPUs (AMD EPYC).", "r²SCAN optical spectrum in VASP, 4 runs (99 to 102 atoms): 563 to 943 s each on 16 vCPUs (AMD EPYC)."]}